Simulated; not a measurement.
{"step": "HCHO* → HCO* + H*", "face": "tetragonal MoSi₂(110)", "about": "Part of a network of reactions for the thermal atomic layer deposition of MoSi2 on itself. The slab was cut from the crystal at rev-vdW-DF2's lattice (a = 3.215, c = 7.867 Å), and is 6.8 Å thick, with its lowest 50% of atoms held and Mo and Si outermost. In rev-vdW-DF2 its surface energy is 8% above that of the lowest face that was tried, (112), at chemical potentials midway between those of the film's equilibria with its two neighbouring solids. In rev-vdW-DF2's tests of this slab with Cl, CO and an adatom, a finer k-mesh than the energies' moved an energy of adsorption by up to 0.005 eV (0.2%), a wider cell (where the site was the same) by 0.007 eV (0.3%), and more held layers by 0.04 eV (2.1%), where the percentages are of those energies' mean size. The film is taken to be this form of the crystal, though it may grow in another, or be amorphous.", "method": "Plane-wave PAW DFT in our DFT code. rev-vdW-DF2 made the structures and vibrations, from starts that learned potentials proposed, and r²SCAN+rVV10, optB88-vdW and RPBE are single points on those structures. optB88-vdW is close kin to rev-vdW-DF2, so their agreement shows little, and RPBE has no dispersion, so it binds large fragments too weakly. A star marks what is adsorbed. Each fragment is alone in its cell on a clean face, where a film that grows is crowded and rough. Energies are electronic, with no zero-point energy unless they say so. The slab is Mo28Si56, with its lowest 42 atoms held, in a cell of 1.25 nm² by 22.5 Å, with a dipole correction. Its k-mesh is 2×2 shifted for structures and 3×3 for energies, which are extrapolated from a Gaussian smearing of 0.2 eV. Each energy had a search for lower electronic states. rev-vdW-DF2's also tested for a magnet, and the other methods have spin only where it found one. Wavenumbers are with the slab held still, so by the reduced mass the stretch of a bond to one of its atoms is too low, by up to about half where that atom is much the lighter. Reactants and products are each at their lowest found, and apart, from runs that aren't among those timed here. Free molecules and solids were relaxed in rev-vdW-DF2 too, in cells and meshes of their own, and each method has one cutoff for them and the slab. Atoms count as bonded within 1.22 times the sum of their covalent radii plus 0.1 Å, and hollows of different stacking aren't told apart.", "search": "The learned potential PET-MAD began 18 scans and 40 guesses with the bonds half made, and refined the lowest, which it also tried at 24 other places. Another learned potential climbed from 32 copies of the lowest tops. DFT tried 1 of the lowest paths, and a lower one may exist. Moves between sites and conformers are taken to be faster than the step. One calculator jumped between all these structures, which is the likely cause of any warning on its trajectory's energy.", "known_errors": ["Against 15 barriers of small molecules on Ru, Rh, Ir and NiAl, derived from measurements (three are those of functionals that match molecular beams, one of them RPBE), the mean absolute error was 0.41 eV (46% of the mean size) in rev-vdW-DF2, 0.50 (55%) in r²SCAN+rVV10, 0.35 (39%) in optB88-vdW and 0.16 (18%) in RPBE. On average rev-vdW-DF2 put the 7 from the gas 0.56 eV (77%) too low, the 5 splittings on the surface 0.29 eV (31%) too low and the 3 recombinations 0.28 eV (22%) too high. In rev-vdW-DF2, 29 differences between them of over 0.2 eV (0.87 on average) were 58% off, and 86% had the right sign. So rev-vdW-DF2 missed our pass mark (0.2 eV and 25%, with differences under 50% off and 85% right in sign). RPBE met it. Trends between faces are barely tested. No measured case had a halogen, a precursor or a large ligand, or was on Mo or a silicide.", "A random 162 steps were searched again on PET-MAD alone, about three times as hard and from another seed. In rev-vdW-DF2 its top was over 0.1 eV lower (about 14% of a typical barrier) in 24, and that much higher in 11. Only 10 of the lower ones were converged saddles that lead to the products, and those were at most 0.5 eV lower.", "As a test of the program alone, VASP made r²SCAN+rVV10 single points on the same structures for 1099 steps of smaller fragments without spin. Its barriers differed from our DFT code's by a mean 0.004 eV (0.6% of their mean size), and by at most 0.03."], "outcome": "The top is a saddle that was converged on DFT's forces, with a negative curvature along its mode. DFT relaxations from its two sides gave the structures before and after it. Those could stop at 0.05 eV/Å, so either may be a shelf and no true minimum.", "top_above_the_reactants_eV": {"rev-vdW-DF2": 0.56, "r²SCAN+rVV10": 0.64, "optB88-vdW": 0.58, "RPBE": 0.59, "range": "0.08 eV, 14% of their mean size (0.08 eV without RPBE)"}, "top_above_the_free_molecule_eV": {"rev-vdW-DF2": -1.38, "r²SCAN+rVV10": -1.55, "optB88-vdW": -1.32, "RPBE": -0.49, "range": "1.06 eV, 89% of their mean size (0.23 eV without RPBE)", "signs": "agree"}, "reaction_energy_eV": {"rev-vdW-DF2": 0.02, "r²SCAN+rVV10": 0.11, "optB88-vdW": 0.02, "RPBE": 0.08, "range": "0.09 eV, of values near zero (0.09 eV without RPBE)", "signs": "too near zero to tell"}, "rates": {"about": "By transition-state theory, at kT/h over the highest in free energy of the top and the two sides, with no tunnelling, diffusion or count of equivalent paths. Where two fragments meet, a constant is per site, and is to be multiplied by both coverages. The adsorbate's atoms vibrate harmonically on a rigid slab, with imaginary modes and those under 50 cm⁻¹ raised to that, which understates the entropy of what is loosely bound.", "°C": [200, 300, 400], "forward": {"rev-vdW-DF2_zero_point_change_to_the_top_eV": -0.14, "rev-vdW-DF2_prefactor_over_the_top_at_300_°C_per_s": "1.1e+13", "log10_rate_constant_per_s": {"rev-vdW-DF2": [8.5, 9.4, 10.0], "r²SCAN+rVV10": [7.6, 8.6, 9.4], "optB88-vdW": [8.3, 9.2, 9.8], "RPBE": [8.2, 9.1, 9.8], "range": [0.9, 0.8, 0.6], "range_without_RPBE": [0.9, 0.8, 0.6]}}, "backward": {"rev-vdW-DF2_zero_point_change_to_the_top_eV": 0.0, "rev-vdW-DF2_prefactor_over_the_top_at_300_°C_per_s": "5.6e+12", "log10_rate_constant_per_s": {"rev-vdW-DF2": [7.1, 8.1, 8.8], "r²SCAN+rVV10": [7.1, 8.1, 8.8], "optB88-vdW": [6.8, 7.9, 8.6], "RPBE": [7.3, 8.3, 9.0], "range": [0.5, 0.4, 0.4], "range_without_RPBE": [0.3, 0.2, 0.2]}}, "from_the_gas": {"about": "Of an ideal gas that is trapped at every collision, and then either leaves or takes this step, on 15 sites a nm².", "collisions_per_site_and_s_at_10_Pa": [15000.0, 13000.0, 12000.0], "log10_chance_per_collision": {"rev-vdW-DF2": [0.0, 0.0, 0.0], "r²SCAN+rVV10": [0.0, 0.0, 0.0], "optB88-vdW": [0.0, 0.0, 0.0], "RPBE": [0.0, -0.2, -0.5], "range": [0.0, 0.2, 0.5], "range_without_RPBE": [0.0, 0.0, 0.0]}}}, "in_rev-vdW-DF2": {"apart": {"HCHO*": "C to 1 Mo and 1 Si; H to 1 Mo; O to 1 Mo and 1 Si", "HCO*": "C to 1 Mo and 1 Si; O to 1 Mo and 1 Si", "H*": "H to 1 Mo"}, "along_the_path": {"before": {"eV_against_the_top_on_the_structures_mesh": -0.55, "parting_C1–H3_Å": 1.15, "bonded": "C to 1 Mo and 1 Si; H to 1 Mo; O to 1 Mo and 1 Si"}, "top": {"eV_against_the_top_on_the_structures_mesh": 0.0, "parting_C1–H3_Å": 1.76, "bonded": "C to 1 Mo and 1 Si; H to 1 Mo; O to 1 Mo and 1 Si"}, "after": {"eV_against_the_top_on_the_structures_mesh": -0.27, "parting_C1–H3_Å": 2.62, "bonded": "C to 1 Mo and 2 Si; H to 1 Mo; O to 1 Mo and 1 Si"}}, "at_the_top": {"bonds_to_the_slab_Å": {"C1–Si(s)": [1.86], "C1–Mo(s)": [2.41], "H3–Mo(s)": [1.77], "O4–Si(s)": [1.76], "O4–Mo(s)": [2.4]}, "own_bonds_Å": {"C1–H2": 1.1, "C1–O4": 1.45}, "bader_charge_e": -1.79, "bader_charges_e": {"C1": -0.41, "H2": 0.07, "H3": -0.18, "O4": -1.26}, "work_function_eV": {"clean": 4.45, "with_it": 4.47}, "d_band_centre_of_the_bonded_atoms_when_clean_eV": -0.11, "largest_move_of_a_slab_atom_Å": 0.22, "wavenumbers_cm-1": "779i 224 313 381 449 536 626 859 896 1177 1690 3031", "structure_Å": "C1 0.00 0.00 1.45; H2 0.37 -0.19 2.46; H3 -1.10 -1.35 1.66; O4 -0.90 1.14 1.42; Si(s) 1.12 0.21 -0.03; Mo(s) -0.79 -1.72 -0.04; Si(s) -1.79 0.73 -0.04; Mo(s) 0.06 2.78 -0.04"}}, "notes": ["No barrier was sought between the gas and its adsorbed state."], "run_times": ["a search for a fragment's poses with the learned potential PET-MAD (88 atoms): 199 s on 16 vCPUs (AMD EPYC).", "a search for a step's saddles with the learned potential PET-MAD (88 atoms): 2,189 s on 16 vCPUs (Intel Xeon).", "rev-vdW-DF2 search for a saddle and its ends in our DFT code, with the learned potential PET-MAD choosing the steps (88 atoms): 608 s on 16 vCPUs (Intel Xeon).", "rev-vdW-DF2 relaxation of a slab in our DFT code (84 atoms): 23 s on 16 vCPUs (AMD EPYC).", "rev-vdW-DF2 single point on a slab in our DFT code, with a search for lower electronic states, 3 runs (84 to 88 atoms): 35 to 324 s each on 16 vCPUs (AMD EPYC, Intel Xeon).", "r²SCAN+rVV10 single point on a slab in our DFT code, with a search for lower electronic states, 2 runs (84 to 88 atoms): 251 to 320 s each on 16 vCPUs (Intel Xeon).", "optB88-vdW single point on a slab in our DFT code, with a search for lower electronic states, 2 runs (84 to 88 atoms): 28 to 63 s each on 16 vCPUs (AMD EPYC, Intel Xeon).", "RPBE single point on a slab in our DFT code, with a search for lower electronic states, 2 runs (84 to 88 atoms): 42 to 101 s each on 16 vCPUs (Intel Xeon).", "searches for saddles and their ends with a learned potential, and not DFT (88 atoms): 17 s on one shared H100.", "rev-vdW-DF2 force constants of an adsorbate by finite differences in our DFT code (88 atoms): 766 s on 16 vCPUs (Intel Xeon)."]}